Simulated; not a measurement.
{"formula": "Ba2Rh", "space_group": "C2/m", "property": "orbital make-up of the electronic states", "method": {"name": "r²SCAN+rVV10, with Löwdin's projections of the states", "program": "our DFT code", "known_error": "In our tests on 61 crystals, our DFT code and VASP agreed within 0.05 eV on a centre and 1 point on a share nine times in ten, but another choice of orbitals often changes a share by 10 to 60% of itself, and typically moves a centre by 0.1 eV, or by 0.3 for an early metal's d and 0.7 for a metal's p."}, "notes": ["Our DFT code projects the states on free atoms' orbitals, made orthogonal by Löwdin's method, and our own script averages over energy, so counts and shares are approximate."], "caution": "Some of these results are doubtful; see the notes after them.", "structure": {"cell": {"a": 14.862, "b": 4.275, "c": 9.761, "beta": 131.83}, "sites": [["Ba", "4i", 0.0616, 0, 0.2536], ["Ba", "4i", 0.2989, 0, 0.2111], ["Rh", "4i", 0.4028, 0, 0.982]], "relaxed_in": "r²SCAN+rVV10", "starting_structure": "a calculated one from the Alexandria database"}, "values": {"filled_shells": null, "shares_at_the_fermi_level_percent": null}, "ground_state": {"method": "r²SCAN+rVV10", "program": "our DFT code", "energy_above_hull_meV_per_atom": 19, "magnetic_order": "ferromagnetic", "kind_of_order_is_decided_in_this_method": false}, "notes_on_the_results": {"notes": ["A run for this analysis departs from the ground state's: a moment differs by 0.15 μB. So one of the two isn't converged, or they are in different states. For that reason its figures, which follow, don't count as the crystal's values. Filled states per atom, of the shells that this analysis covers, with their centre, and in brackets their mean energies around the 10% and the 90% mark: Ba 5p, 6.0 electrons at −13.82 eV (−14.21 to −13.52); Rh 4d, 8.9 electrons at −1.67 eV (−2.46 to −0.87). Energies are from the Fermi level, and states are counted down to −12 eV, or −17 for Ba 5p. A shell may have gaps between its marks, and a little weight in a distant band can pull either one far out.", "A run for this analysis departs from the ground state's: a moment differs by 0.15 μB. So one of the two isn't converged, or they are in different states. For that reason its figures, which follow, don't count as the crystal's values. States at the Fermi level, per eV and per atom of each element: Ba 5d 0.530 and Rh 4d 0.369. So the states there are 53% Ba 5d, 19% Rh 4d and 28% in other orbitals. The d shell of Ba is wide enough to take in part of its neighbours' states, so its share can be too high. All the states, of both spins, per eV and atom: 0.661 at the Fermi level. Below it they average 0.750 over 0.3 eV and 1.340 over 1.5 eV, and above it 0.660 and 0.901. Within 1.5 eV of the Fermi level, and averaged over about 0.1 eV, that density is highest (2.51) at the lower end of that range. It is lowest (0.49) at +0.50 eV.", "The remaining notes are on the crystal's structure and ground state.", "The crystal's relaxation moved far from the starting structure.", "The magnetic order is undecided, since no order with opposed spins was tried. DFT often gives a metal weak moments that the real one lacks, so this one's may not be real."]}, "run_times": {"this_property": ["Our DFT code, r²SCAN+rVV10 single point with density of states, 4 runs (6 atoms, 17×17×17 k-mesh for the density of states, spin-polarised): from 4.1 min (9×9×9 k-mesh) to 9.3 min (14×14×14 k-mesh) on 16 vCPUs (AMD EPYC), summing to 26 min.", "Of these, the runs added for the analysis of the shells (methods run: r²SCAN+rVV10) used 3.6 vCPU-hours.", "Of these, the runs added for the analysis of the Fermi level (methods run: r²SCAN+rVV10) used 3.4 vCPU-hours.", "A calculation may also rest on runs that weren't added for it."]}}